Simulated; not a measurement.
{"step": "Zr(CH3)F3* + H* → ZrF3* + CH4*", "face": "D0₂₃-ZrAl₃(110)", "about": "Part of a network of reactions for the thermal atomic layer deposition of ZrAl3 on itself. The slab was cut from the crystal at rev-vdW-DF2's lattice (a = 4.007, c = 17.296 Å), and is 8.6 Å thick, with its lowest 57% of atoms held and Al outermost. In rev-vdW-DF2 it had the lowest surface energy of 26 endings of 5 low-index faces that aren't polar, each in its smallest cell, at chemical potentials midway between those of the film's equilibria with its two neighbouring solids. In rev-vdW-DF2's tests of this slab with Cl, CO and an adatom, a finer k-mesh than the energies' moved an energy of adsorption by up to 0.03 eV (1.9%), a wider cell (where the site was the same) by 0.01 eV (0.7%), and more held layers by 0.05 eV (3.6%), where the percentages are of those energies' mean size. The film is taken to be this form of the crystal, though it may grow in another, or be amorphous.", "method": "Plane-wave PAW DFT in our DFT code. rev-vdW-DF2 made the structures and vibrations, from starts that learned potentials proposed, and r²SCAN+rVV10, optB88-vdW and RPBE are single points on those structures. optB88-vdW is close kin to rev-vdW-DF2, so their agreement shows little, and RPBE has no dispersion, so it binds large fragments too weakly. A star marks what is adsorbed. Each fragment is alone in its cell on a clean face, where a film that grows is crowded and rough. Energies are electronic, with no zero-point energy unless they say so. The slab is Al66Zr18, with its lowest 48 atoms held, in a cell of 1.47 nm² by 27.5 Å, with a dipole correction. Its k-mesh is 2×2 shifted for structures and 3×3 shifted for energies, which are extrapolated from a Gaussian smearing of 0.2 eV. Each energy had a search for lower electronic states. rev-vdW-DF2's also tested for a magnet, and the other methods have spin only where it found one. Wavenumbers are with the slab held still, so by the reduced mass the stretch of a bond to one of its atoms is too low, by up to about half where that atom is much the lighter. Reactants and products are each at their lowest found, and apart, from runs that aren't among those timed here. Atoms count as bonded within 1.22 times the sum of their covalent radii plus 0.1 Å, and hollows of different stacking aren't told apart.", "search": "The learned potential PET-MAD began 18 scans and 40 guesses with the bonds half made, and refined the lowest, which it also tried at 24 other places. Another learned potential climbed from 32 copies of the lowest tops. DFT tried 1 of the lowest paths, and a lower one may exist. Moves between sites and conformers are taken to be faster than the step. One calculator jumped between all these structures, which is the likely cause of any warning on its trajectory's energy.", "known_errors": ["Against 15 barriers of small molecules on Ru, Rh, Ir and NiAl, derived from measurements (three are those of functionals that match molecular beams, one of them RPBE), the mean absolute error was 0.41 eV (46% of the mean size) in rev-vdW-DF2, 0.50 (55%) in r²SCAN+rVV10, 0.35 (39%) in optB88-vdW and 0.16 (18%) in RPBE. On average rev-vdW-DF2 put the 7 from the gas 0.56 eV (77%) too low, the 5 splittings on the surface 0.29 eV (31%) too low and the 3 recombinations 0.28 eV (22%) too high. In rev-vdW-DF2, 29 differences between them of over 0.2 eV (0.87 on average) were 58% off, and 86% had the right sign. So rev-vdW-DF2 missed our pass mark (0.2 eV and 25%, with differences under 50% off and 85% right in sign). RPBE met it. Trends between faces are barely tested. No measured case had a halogen, a precursor or a large ligand, or was on Mo or a silicide.", "In all 26 whole reactions that were checked against tabulated enthalpies (of metal halides, carbonyls and RuO₄), all four methods put the way from the gaseous precursor to the film too far uphill, by a mean 1.6 to 1.9 eV a molecule (47% to 57% of the mean size). Their spread doesn't show this error, and how it's shared among the steps is unknown.", "A random 162 steps were searched again on PET-MAD alone, about three times as hard and from another seed. In rev-vdW-DF2 its top was over 0.1 eV lower (about 14% of a typical barrier) in 24, and that much higher in 11. Only 10 of the lower ones were converged saddles that lead to the products, and those were at most 0.5 eV lower.", "As a test of the program alone, VASP made r²SCAN+rVV10 single points on the same structures for 1099 steps of smaller fragments without spin. Its barriers differed from our DFT code's by a mean 0.004 eV (0.6% of their mean size), and by at most 0.03."], "outcome": "The top is a saddle that was converged on DFT's forces, with a negative curvature along its mode. DFT relaxations from its two sides gave the structures before and after it. Those could stop at 0.05 eV/Å, so either may be a shelf and no true minimum. It's the highest point of a path of several stages, not all of which DFT followed.", "top_above_the_reactants_eV": {"rev-vdW-DF2": 0.91, "r²SCAN+rVV10": 0.95, "optB88-vdW": 0.91, "RPBE": 0.72, "range": "0.23 eV, 26% of their mean size (0.04 eV without RPBE)"}, "reaction_energy_eV": {"rev-vdW-DF2": 0.47, "r²SCAN+rVV10": 0.59, "optB88-vdW": 0.46, "RPBE": -0.03, "range": "0.62 eV, 160% of their mean size (0.13 eV without RPBE)", "signs": "too near zero to tell"}, "rates": {"about": "By transition-state theory, at kT/h over the highest in free energy of the top and the two sides, with no tunnelling, diffusion or count of equivalent paths. Where two fragments meet, a constant is per site, and is to be multiplied by both coverages. The adsorbate's atoms vibrate harmonically on a rigid slab, with imaginary modes and those under 50 cm⁻¹ raised to that, which understates the entropy of what is loosely bound.", "°C": [200, 300, 400], "forward": {"rev-vdW-DF2_zero_point_change_to_the_top_eV": 0.0, "rev-vdW-DF2_prefactor_over_the_top_at_300_°C_per_s": "3.4e+13", "log10_rate_constant_per_s": {"rev-vdW-DF2": [3.8, 5.5, 6.8], "r²SCAN+rVV10": [3.3, 5.1, 6.4], "optB88-vdW": [3.7, 5.5, 6.7], "RPBE": [5.8, 7.2, 8.2], "range": [2.5, 2.1, 1.8], "range_without_RPBE": [0.5, 0.4, 0.4]}}, "backward": {"rev-vdW-DF2_zero_point_change_to_the_top_eV": -0.12, "rev-vdW-DF2_prefactor_over_the_top_at_300_°C_per_s": "5.9e+09", "log10_rate_constant_per_s": {"rev-vdW-DF2": [6.5, 7.1, 7.4], "r²SCAN+rVV10": [7.3, 7.7, 7.9], "optB88-vdW": [6.4, 6.9, 7.3], "RPBE": [3.2, 4.3, 5.1], "range": [4.1, 3.4, 2.8], "range_without_RPBE": [0.9, 0.8, 0.6]}}}, "in_rev-vdW-DF2": {"apart": {"Zr(CH3)F3*": "Zr to 4 Al and 1 Zr; C to 1 Al; F to 1 Al (×3)", "H*": "H to 2 Al", "ZrF3*": "Zr to 5 Al; F to 1 Al (×2)", "CH4*": "no bond to the slab"}, "along_the_path": {"before": {"eV_against_the_top_on_the_structures_mesh": -0.58, "parting_Zr1–C2_Å": 2.24, "forming_C2–H9_Å": 2.5, "bonded": "Zr to 4 Al and 1 Zr; F to 1 Al (×3); H to 1 Al"}, "top": {"eV_against_the_top_on_the_structures_mesh": 0.0, "parting_Zr1–C2_Å": 2.39, "forming_C2–H9_Å": 1.49, "bonded": "Zr to 4 Al and 1 Zr; F to 1 Al (×3)"}, "after": {"eV_against_the_top_on_the_structures_mesh": -0.49, "parting_Zr1–C2_Å": 3.01, "forming_C2–H9_Å": 1.11, "bonded": "Zr to 4 Al and 1 Zr; F to 1 Al (×3)"}}, "at_the_top": {"bonds_to_the_slab_Å": {"Zr1–Al(s)": [2.86, 3.02, 3.06, 3.21], "Zr1–Zr(s)": [3.08], "F6–Al(s)": [1.87], "F7–Al(s)": [1.92], "F8–Al(s)": [1.89]}, "own_bonds_Å": {"Zr1–C2": 2.39, "C2–H3": 1.1, "C2–H4": 1.1, "C2–H5": 1.1, "Zr1–F6": 2.18, "Zr1–F7": 2.11, "Zr1–F8": 2.13, "Zr1–H9": 1.98}, "bader_charge_e": -1.53, "bader_charges_e": {"Zr1": 1.7, "C2": -0.32, "H3": 0.03, "H4": 0.03, "H5": 0.01, "F6": -0.88, "F7": -0.86, "F8": -0.87, "H9": -0.37}, "work_function_eV": {"clean": 4.21, "with_it": 4.02}, "d_band_centre_of_the_bonded_atoms_when_clean_eV": 1.24, "largest_move_of_a_slab_atom_Å": 0.18, "wavenumbers_cm-1": "1017i 79 92 96 114 136 144 157 179 186 261 295 320 346 377 396 411 481 812 890 1163 1350 1419 1581 2899 2991 3023", "structure_Å": "Zr1 0.00 0.00 1.53; C2 -1.50 -0.28 3.37; H3 -1.14 -1.29 3.60; H4 -2.57 -0.25 3.62; H5 -0.99 0.47 4.00; F6 2.18 0.01 1.60; F7 0.05 2.08 1.88; F8 0.38 -2.09 1.65; H9 -1.93 0.09 1.99; Zr(s) 0.10 0.19 -1.54; Al(s) -0.36 2.62 0.08; Al(s) -2.38 0.62 0.08; Al(s) 2.71 -0.27 -0.16; Al(s) 0.64 -2.45 -0.19"}}, "run_times": ["a search for a fragment's poses with the learned potential PET-MAD (92 atoms): 561 s on 16 vCPUs (AMD EPYC).", "a search for a step's saddles with the learned potential PET-MAD (93 atoms): 1,352 s on 16 vCPUs (AMD EPYC).", "rev-vdW-DF2 search for a saddle and its ends in our DFT code, with the learned potential PET-MAD choosing the steps, 2 runs (93 atoms): 508 to 689 s each on 16 vCPUs (AMD EPYC).", "rev-vdW-DF2 relaxation of a slab in our DFT code (84 atoms): 34 s on 16 vCPUs (Intel Xeon).", "rev-vdW-DF2 single point on a slab in our DFT code, with a search for lower electronic states, 3 runs (84 to 93 atoms): 20 to 343 s each on 16 vCPUs (AMD EPYC).", "r²SCAN+rVV10 single point on a slab in our DFT code, with a search for lower electronic states, 2 runs (84 to 93 atoms): 112 to 138 s each on 16 vCPUs (AMD EPYC).", "optB88-vdW single point on a slab in our DFT code, with a search for lower electronic states, 2 runs (84 to 93 atoms): 71 to 110 s each on 16 vCPUs (AMD EPYC, Intel Xeon).", "RPBE single point on a slab in our DFT code, with a search for lower electronic states, 2 runs (84 to 93 atoms): 30 to 76 s each on 16 vCPUs (AMD EPYC, Intel Xeon).", "searches for saddles and their ends with a learned potential, and not DFT (93 atoms): 40 s on one shared H100.", "rev-vdW-DF2 force constants of an adsorbate by finite differences in our DFT code, 2 runs (93 atoms): 382 to 540 s each on 16 vCPUs (AMD EPYC)."]}